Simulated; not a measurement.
{"material": "ZrO2 with Y on 6.25% of the cation sites and Ta on 6.25% of the cation sites, stress-free", "series": ["Fluorite oxides with 2 Y on cation sites and 2 Ta on cation sites, in a cell of 32 formula units, stress-free: the host changes", "ZrO2 with 2 X on cation sites and 2 Ta on cation sites, in a cell of 32 formula units, stress-free: the element X changes", "ZrO2 with 2 Y on cation sites and 2 X on cation sites, in a cell of 32 formula units, stress-free: the element X changes", "ZrO2 with n Y on cation sites and n Ta on cation sites, in a cell of 32 formula units, stress-free: the number n changes"], "method": "Plane-wave PAW DFT in our DFT code, with static nuclei, in a neutral periodic cell of 32 formula units, Zr28Y2Ta2O64. Structures were searched with the learned potential PET-MAD, which also proposed the steps, and relaxed on r²SCAN+rVV10's forces at the k-point (¼, ¼, ¼). Values in r²SCAN, PBEsol and LDA are each relaxed again in that functional, on its own lattice, and HSE06's are single points on the r²SCAN+rVV10 structures. Energies, gaps and charges are taken on four k-points that include Γ, after a search for lower electronic states, which also tries spin in the main method, and in the others if the gap is narrow. A gap is between the last filled and the first empty level there, a defect's included. The smooth cutoff is centred at 570 eV, or 510 eV in HSE06. The cell's edges are free and its angles held, but for the monoclinic phase's own. The polar phase's long axis is a, its polar and spacer layers alternate along b, and its polar axis is c. Space groups are those of the pure oxides. Each phase was tested for a plateau by relaxing its atoms further, towards 0.001 eV/Å, and then its cell if they moved, and any fall of over 0.5 meV per formula unit was kept. The cations are in one fixed quasi-random arrangement. Coordinations are Hoppe's effective ones, with their weighted bond lengths. The search for the tetragonal phase leans against forms in which Hf and Zr lose their eighth bond, and of two searches for a sevenfold phase, one that keeps it whole is preferred to one that half collapses. Two cells' levels are lined up by the mean electrostatic potential at their O atoms. There is no vibrational, surface or interface energy.", "known_errors": ["The checks against measurements give mean differences, for r²SCAN+rVV10 unless another method is named. Our marks were set beforehand. A value's is in brackets, and changes between compositions or stresses have to be within 50% of their size, with 80% going the right way.", "The polar phase's lattice constants, against measured ones of HfO2 with Ce, Y or Zr and of ZrO2: 0.6% off on 16 values (mark 1%). This met our marks.", "The HSE06 gap, against a film of Hf0.5Zr0.5O2: 6% too high on 1 value (mark 10%). This met our marks.", "The tetragonal phase's energy over the monoclinic's at 0 K, against the heats of that change in hot HfO2 and ZrO2: 28% too high on 2 values (mark 30%); the change is 98% off. This missed our marks.", "Whether the dopants with which one lab found a high remanent polarisation (Y, La, Sr, Ba, Nd, Sm and Er) favour polar over monoclinic HfO2, at 6.25%, more than those with a low one (Al, Ga, In, Mg, Co and Ni): 42 of 42 pairs go the right way. This met our marks. The order within either group wasn't tested.", "Which way HfO2's phases move with more Y, Sr, Ba, Mg or Ce, against experiment: 5 of 6 go the right way. This met our marks. The wrong one is Mg's.", "Other dopants weren't checked, nor the effects of vacancies or strain.", "VASP's r²SCAN+rVV10 differs by 6% on 23 energies (of 36 meV per formula unit on average).", "In undoped crystals, on 33 energies (of 47 meV per formula unit on average), the differences from the RPA are 6% for r²SCAN+rVV10, 33% for r²SCAN, 13% for PBEsol, 35% for LDA and 50% for HSE06.", "A doped cell's stress-free phases are searched twice, the second time harder. So a lower form may remain.", "Another quasi-random arrangement of the dopants changed 84 energies between phases by 24% on average, and 28 meV per formula unit at most."], "energy_over_the_polar_phase_meV_per_formula_unit": {"monoclinic (P2₁/c)": {"r²SCAN+rVV10": -28.4, "r²SCAN": -44.2, "PBEsol": -46.9, "LDA": -33.8, "HSE06": -55.5, "methods_agree_on_the_sign": "yes"}, "antipolar orthorhombic (Pbca)": {"r²SCAN+rVV10": -14.2, "r²SCAN": -10.2, "PBEsol": -11.5, "LDA": -13.7, "HSE06": -7.7, "methods_agree_on_the_sign": "yes"}, "tetragonal (P4₂/nmc)": {"r²SCAN+rVV10": 16.9, "r²SCAN": 19.5, "PBEsol": 17.7, "LDA": 2.9, "HSE06": 21.6, "methods_agree_on_the_sign": "yes"}}, "lowest_of_these": {"r²SCAN+rVV10": "monoclinic", "r²SCAN": "monoclinic", "PBEsol": "monoclinic", "LDA": "monoclinic", "HSE06": "monoclinic"}, "r²SCAN+rVV10_over_the_polar_phase_in_two_other_quasi_random_arrangements_searched_once_meV_per_formula_unit": [{"monoclinic": -32.8, "antipolar": -14.6, "tetragonal": 11.4}, {"monoclinic": -29.5, "antipolar": -14.3, "tetragonal": 24.4}], "changes": {"from": "ZrO2, stress-free", "the monoclinic (P2₁/c) phase's energy over the polar phase's, in meV per formula unit": {"r²SCAN+rVV10": 5.8, "r²SCAN": 6.2, "PBEsol": 5.8, "LDA": 5.7, "HSE06": 7.2, "methods_agree_on_the_sign": "yes"}, "the antipolar orthorhombic (Pbca) phase's energy over the polar phase's, in meV per formula unit": {"r²SCAN+rVV10": -0.4, "r²SCAN": -0.2, "PBEsol": -0.3, "LDA": -0.5, "HSE06": -0.3, "methods_agree_on_the_sign": "too close to tell"}, "the tetragonal (P4₂/nmc) phase's energy over the polar phase's, in meV per formula unit": {"r²SCAN+rVV10": -9.9, "r²SCAN": -10.9, "PBEsol": -8.3, "LDA": -7.2, "HSE06": -10.1, "methods_agree_on_the_sign": "yes"}, "the polar phase's gap, in eV": {"r²SCAN+rVV10": -0.25, "r²SCAN": -0.24, "PBEsol": -0.23, "LDA": -0.25, "HSE06": -0.25, "methods_agree_on_the_sign": "yes"}, "the polar phase's last filled and first empty levels, in eV": {"HSE06": [0.02, -0.23]}}, "phases": {"polar orthorhombic (Pca2₁)": {"search": "PET-MAD relaxed 51 starts, of which 51 kept this phase, and r²SCAN+rVV10 refined 2.", "r²SCAN+rVV10": {"a_b_c_A": [5.274, 5.069, 5.09], "volume_per_cation_site_A3": 34.02, "by_element": {"Y": {"coordination": 6.8, "bond_A": 2.262, "bader_charge_e": 2.25}, "Zr": {"coordination": 6.7, "bond_A": 2.146, "bader_charge_e": 2.69}, "Ta": {"coordination": 6.5, "bond_A": 2.045, "bader_charge_e": 3.04}, "O": {"coordination": 3.4, "bond_A": 2.141, "bader_charge_e": -1.34}}, "mean_anion_shifts_from_fluorite_A": {"tetragonal_along_a": 0.356, "polar_along_c": 0.285, "antipolar_along_c": 0.278}, "rms_shift_from_the_pure_phase_A": 0.07}, "r²SCAN": {"a_b_c_A": [5.29, 5.08, 5.105]}, "PBEsol": {"a_b_c_A": [5.26, 5.059, 5.079]}, "LDA": {"a_b_c_A": [5.216, 5.024, 5.039]}, "gap_eV": {"r²SCAN+rVV10": 4.15, "r²SCAN": 4.16, "PBEsol": 3.64, "LDA": 3.65, "HSE06": 5.27}}, "monoclinic (P2₁/c)": {"search": "PET-MAD relaxed 51 starts, of which 51 kept this phase, and r²SCAN+rVV10 refined 2.", "r²SCAN+rVV10": {"a_b_c_A": [5.289, 5.133, 5.239], "angles_deg": [90.0, 90.0, 99.0], "volume_per_cation_site_A3": 35.11, "by_element": {"Y": {"coordination": 6.8, "bond_A": 2.253, "bader_charge_e": 2.24}, "Zr": {"coordination": 6.7, "bond_A": 2.142, "bader_charge_e": 2.68}, "Ta": {"coordination": 6.6, "bond_A": 2.046, "bader_charge_e": 3.04}, "O": {"coordination": 3.4, "bond_A": 2.14, "bader_charge_e": -1.34}}}, "r²SCAN": {"a_b_c_A": [5.335, 5.159, 5.23], "angles_deg": [90.0, 90.0, 99.3]}, "PBEsol": {"a_b_c_A": [5.3, 5.135, 5.216], "angles_deg": [90.0, 90.0, 99.5]}, "LDA": {"a_b_c_A": [5.241, 5.091, 5.188], "angles_deg": [90.0, 90.0, 99.4]}, "gap_eV": {"r²SCAN+rVV10": 4.03, "r²SCAN": 4.01, "PBEsol": 3.49, "LDA": 3.5, "HSE06": 5.11}, "last_filled_and_first_empty_levels'_shifts_from_the_polar_phase_eV": {"HSE06": [-0.01, -0.18]}}, "antipolar orthorhombic (Pbca)": {"search": "PET-MAD relaxed 51 starts, of which 51 kept this phase, and r²SCAN+rVV10 refined 2.", "r²SCAN+rVV10": {"a_b_c_A": [5.261, 5.04, 5.091], "volume_per_cation_site_A3": 33.75, "by_element": {"Y": {"coordination": 6.9, "bond_A": 2.266, "bader_charge_e": 2.25}, "Zr": {"coordination": 6.8, "bond_A": 2.149, "bader_charge_e": 2.69}, "Ta": {"coordination": 6.8, "bond_A": 2.053, "bader_charge_e": 3.04}, "O": {"coordination": 3.4, "bond_A": 2.144, "bader_charge_e": -1.34}}}, "r²SCAN": {"a_b_c_A": [5.271, 5.054, 5.105]}, "PBEsol": {"a_b_c_A": [5.25, 5.03, 5.079]}, "LDA": {"a_b_c_A": [5.212, 4.994, 5.038]}, "gap_eV": {"r²SCAN+rVV10": 4.13, "r²SCAN": 4.12, "PBEsol": 3.61, "LDA": 3.63, "HSE06": 5.25}, "last_filled_and_first_empty_levels'_shifts_from_the_polar_phase_eV": {"HSE06": [-0.12, -0.15]}}, "tetragonal (P4₂/nmc)": {"search": "PET-MAD relaxed 51 starts, of which 51 kept this phase, and r²SCAN+rVV10 refined 4.", "r²SCAN+rVV10": {"a_b_c_A": [5.206, 5.1, 5.089], "volume_per_cation_site_A3": 33.78, "by_element": {"Y": {"coordination": 7.7, "bond_A": 2.308, "bader_charge_e": 2.27}, "Zr": {"coordination": 6.7, "bond_A": 2.153, "bader_charge_e": 2.7}, "Ta": {"coordination": 4.9, "bond_A": 1.959, "bader_charge_e": 3.0}, "O": {"coordination": 3.2, "bond_A": 2.146, "bader_charge_e": -1.34}}, "rms_shift_from_the_pure_phase_A": 0.13, "share_of_Hf_and_Zr_with_eight_bonds_of_those_that_vacancies_allow": 1}, "r²SCAN": {"a_b_c_A": [5.236, 5.108, 5.101]}, "PBEsol": {"a_b_c_A": [5.182, 5.089, 5.076]}, "LDA": {"a_b_c_A": [5.103, 5.059, 5.036]}, "gap_eV": {"r²SCAN+rVV10": 4.37, "r²SCAN": 4.4, "PBEsol": 3.86, "LDA": 3.8, "HSE06": 5.51}, "last_filled_and_first_empty_levels'_shifts_from_the_polar_phase_eV": {"HSE06": [-0.16, 0.08]}}, "non-polar orthorhombic (Pbcn)": {"search": "PET-MAD relaxed 51 starts, of which 50 kept this phase, and r²SCAN+rVV10 refined 2.", "not_found": "In r²SCAN+rVV10 it relaxed to a structure nearer to the tetragonal phase. It ended 0.13 Å rms from the pure tetragonal phase, with 0 atoms over 0.7 Å from its sites, and 8% of the way to the polar phase. That end lies at +16.9 meV per formula unit from the polar phase."}}, "r²SCAN+rVV10_structure_of_the_polar_phase": {"cell_A": [[10.547, 0.0, 0.0], [0.0, 10.137, 0.0], [0.0, 0.0, 10.181]], "fractional_positions": {"Y": "0.0128 0.0077 0.0015; 0.5133 0.5046 0.5006", "Zr": "0.0163 0.0084 0.5002; 0.9850 0.2425 0.2514; 0.9863 0.2411 0.7494; 0.0144 0.5086 0.0002; 0.0150 0.5081 0.4995; 0.9839 0.7424 0.2526; 0.9825 0.7410 0.7498; 0.2350 0.0089 0.2484; 0.2347 0.0095 0.7499; 0.2638 0.2407 0.9973; 0.2666 0.2392 0.4971; 0.2344 0.5080 0.7513; 0.2672 0.7431 0.9979; 0.2643 0.7429 0.5017; 0.5158 0.0091 0.0009; 0.5148 0.0070 0.4978; 0.4863 0.2418 0.2516; 0.4847 0.2396 0.7505; 0.5152 0.5077 0.9997; 0.4862 0.7411 0.2495; 0.7356 0.0106 0.2498; 0.7370 0.0086 0.7526; 0.7657 0.2440 0.0019; 0.7665 0.2410 0.5015; 0.7347 0.5107 0.2495; 0.7338 0.5077 0.7497; 0.7667 0.7422 0.9986; 0.7639 0.7412 0.4994", "Ta": "0.2333 0.5100 0.2490; 0.4844 0.7410 0.7489", "O": "0.1367 0.1513 0.1300; 0.1178 0.1431 0.3761; 0.1342 0.1427 0.6241; 0.1243 0.1512 0.8710; 0.0705 0.4173 0.1875; 0.1884 0.4125 0.4201; 0.0693 0.4089 0.6777; 0.1850 0.4128 0.9317; 0.1420 0.6399 0.1292; 0.1162 0.6414 0.3739; 0.1354 0.6418 0.6249; 0.1152 0.6432 0.8767; 0.0727 0.9057 0.1912; 0.1863 0.9097 0.4339; 0.0694 0.9072 0.6795; 0.1910 0.9066 0.9254; 0.3837 0.1135 0.1251; 0.3671 0.0970 0.3751; 0.3839 0.1048 0.6251; 0.3681 0.1042 0.8761; 0.3134 0.3539 0.1841; 0.4314 0.3251 0.4270; 0.3195 0.3445 0.6748; 0.4316 0.3406 0.9308; 0.3814 0.6019 0.1281; 0.3548 0.6067 0.3691; 0.3853 0.6166 0.6338; 0.3689 0.6093 0.8743; 0.3231 0.8447 0.1721; 0.4353 0.8351 0.4315; 0.3234 0.8394 0.6850; 0.4409 0.8366 0.9213; 0.6337 0.1444 0.1255; 0.6162 0.1418 0.3749; 0.6342 0.1375 0.6261; 0.6142 0.1446 0.8771; 0.5663 0.4095 0.1802; 0.6906 0.4044 0.4241; 0.5718 0.4048 0.6910; 0.6848 0.4145 0.9349; 0.6323 0.6438 0.1223; 0.6215 0.6498 0.3715; 0.6309 0.6518 0.6322; 0.6107 0.6487 0.8717; 0.5673 0.9102 0.1810; 0.6840 0.9115 0.4334; 0.5629 0.9001 0.6860; 0.6853 0.9134 0.9335; 0.8784 0.1134 0.1316; 0.8675 0.1065 0.3775; 0.8865 0.1048 0.6267; 0.8610 0.1139 0.8723; 0.8224 0.3475 0.1781; 0.9389 0.3376 0.4332; 0.8190 0.3410 0.6795; 0.9375 0.3399 0.9321; 0.8862 0.6102 0.1248; 0.8674 0.6047 0.3757; 0.8824 0.6055 0.6243; 0.8642 0.6003 0.8755; 0.8190 0.8435 0.1778; 0.9333 0.8389 0.4315; 0.8160 0.8418 0.6790; 0.9290 0.8306 0.9229"}}, "run_times": ["one phase's search with PET-MAD, and its r²SCAN+rVV10 relaxations in our DFT code, 20 runs (96 atoms): 150 to 947 s each on 8 vCPUs (AMD EPYC, Intel Xeon).", "tighter r²SCAN+rVV10 relaxations of the phases in our DFT code, 12 runs (96 atoms): 46 to 129 s each on 8 vCPUs (AMD EPYC, Intel Xeon).", "r²SCAN+rVV10 single points in our DFT code, with a search for lower electronic states and Bader charges (96 atoms): 1,232 s on 8 vCPUs (AMD EPYC).", "the phases, bands and saddle relaxed again in r²SCAN, in our DFT code, with steps from PET-MAD (96 atoms): 1,352 s on 8 vCPUs (AMD EPYC).", "tighter r²SCAN relaxations of the phases in our DFT code (96 atoms): 245 s on 8 vCPUs (AMD EPYC 9755).", "r²SCAN single points in our DFT code, with a search for lower electronic states (96 atoms): 753 s on 8 vCPUs (AMD EPYC 9755).", "the phases, bands and saddle relaxed again in PBEsol, in our DFT code, with steps from PET-MAD (96 atoms): 1,042 s on 8 vCPUs (AMD EPYC).", "tighter PBEsol relaxations of the phases in our DFT code (96 atoms): 217 s on 8 vCPUs (AMD EPYC 9755).", "PBEsol single points in our DFT code, with a search for lower electronic states (96 atoms): 174 s on 8 vCPUs (AMD EPYC 9755).", "the phases, bands and saddle relaxed again in LDA, in our DFT code, with steps from PET-MAD (96 atoms): 1,859 s on 8 vCPUs (AMD EPYC).", "tighter LDA relaxations of the phases in our DFT code (96 atoms): 156 s on 8 vCPUs (AMD EPYC 9755).", "LDA single points in our DFT code, with a search for lower electronic states (96 atoms): 171 s on 8 vCPUs (AMD EPYC 9755).", "HSE06 single points in our DFT code, with a search for lower electronic states, 2 runs (96 atoms): 63 to 78 s each on one H100.", "r²SCAN+rVV10 single points in our DFT code, with a search for lower electronic states, 3 runs (96 atoms): 63 to 155 s each on 16 vCPUs (AMD EPYC)."]}